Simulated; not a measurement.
{"property": "formation energy and charge levels of a defect in a 2D semiconductor or insulator", "host": "monolayer ZrNCl (β)", "formula": "ZrNCl", "defect": "Cr on a site of Zr", "symbol": "Cr_Zr", "series": ["Atoms on a site of Zr, in monolayer ZrNCl, with what is put in changing", "Monolayers with Cr on the site of a cation, with the host changing"], "method": "Plane-wave PAW DFT in our DFT code, on a free-standing monolayer that repeats only in its plane, with no symmetry and no vibrations. r²SCAN+rVV10 made 77 rough relaxations in a cell of 72 sites at one k-point, from different sites, remade bonds, random moves and net spins, and from the lowest neutral shapes among 120 relaxations in a learned potential. The search had no starts from the learned potential PET-MAD. In 3,051 other cases its starts gave a neutral form over 0.1 eV (4% of a typical gap) below the other first starts' in 1.0%, and such a form of another defect in 2.4%. That test covered only neutral states. r²SCAN+rVV10 relaxed the lowest few at each charge in the main cell of 162 sites at Γ, and HSE06, which has no dispersion here, relaxed the lowest few of those, and each charge's shape at the next. r²SCAN+rVV10 also tried HSE06's lowest. rev-vdW-DF2 relaxed only r²SCAN+rVV10's lowest, or failing that HSE06's. Each of these three functionals has its own lattice, which is held. Forces were brought under 0.025 eV/Å. The charges from −2 to +2 were tried. The screened hybrid is a single point on HSE06's structure. It is r²SCAN with a share of exact exchange that follows the sheet's calculated screening, from 16% at short range to 100% at long range. Spin–orbit coupling is only in the values that name it, which are single points with any moment along the normal. Each listed charge's lowest state in the main cell was tested by our DFT code's search for lower electronic states. A charged cell is corrected to a lone defect by our own form of the dielectric-slab correction (after Komsa and others, Phys. Rev. X 4, 031044), with r²SCAN+rVV10's static polarisabilities and the far atoms' potentials.", "lab_check_and_known_error": "This kind missed its lab check for levels, sites and ionisation energies, and passed it for the type of doping. The levels were measured by tunnelling in Mo and W dichalcogenides on substrates, while these sheets are free, and are themselves uncertain by 0.1 to 0.35 eV. With spin–orbit shifts added, HSE06's one-electron levels missed 21 measured depths by 0.30 eV on average (14% of the gap, against a mark of 10%), mostly by being shallower, and ordered 87% of clearly different pairs rightly. Its charge transition levels missed 12 by 0.29 eV (15%), the screened hybrid's by 0.27 (14%), and both ordered only 55% rightly. HSE06 had the measured type of doping in 24 of 26 cases, and the site, shape or spin in 10 of 14, some of them measured on thicker crystals, and two hosts' ionisation energies missed by 3% on average. Before doubtful measurements were set aside those were 25 of 29, 10 of 15 and, for three hosts, 6%. No formation energy was checked against a measurement. In r²SCAN+rVV10, and mostly in Mo and W dichalcogenides, a cell about twice as large moved formation energies and levels by 0.02 eV on average (under 1% of the mean energy or gap), though a shallow carrier's can move by 0.2. In that functional VASP repeated 49 formation energies to 0.02 eV on average (0.7% of their mean size), and 99 levels to under 0.01 eV (0.3% of the gap). In 59 cases from across this kind, a search with three times the starts found an HSE06 state that was over 0.1 eV lower (4% of a typical gap) at 10 of 195 charges, by up to 0.85 eV, though at none in a Mo or W dichalcogenide.", "definitions": "A defect counts as named while its guests stay near their sites and no other atom leaves its own by most of a bond. Other defects of the same atoms, such as swaps, weren't searched in full. Charge transition levels are thermodynamic, between the lowest shapes and spins found at each charge, and include the weakly screened energy of charging a sheet in vacuum. Of the band gaps, only the screened hybrid's and G₀W₀'s have that energy too, so a level just beyond another method's edge (a negative depth) can be inside a free sheet's gap. The screened hybrid's depths can be a few tenths of an eV too large, as its gap is mostly wider than G₀W₀'s and lacks spin–orbit coupling. A substrate or a dielectric would narrow the gap, and make donors and acceptors shallower. A carrier spreads over the cell if its mean weight on the outer half of the atoms is over 60% of that on all. A charge that is only such a carrier isn't counted, and a method that doesn't hold a charge has no value for its levels. A defect that is positive at mid-gap acts as a donor, and one that is negative as an acceptor, while a neutral one may still be a deep trap. There two charges are given where a level lies within 0.1 eV, and a neutral defect's spread carrier counts as given up. The screening length is 2π times the in-plane polarisability. One-electron levels are Kohn–Sham eigenvalues above that method's valence band, aligned by the far atoms with no charge correction. They're among the ten bands on either side of the last filled one, less those that spread over the cell. Without spin or spin–orbit coupling each holds two electrons. HSE06's solid reservoirs have r²SCAN+rVV10's cells, which are scaled to its own minimum unless they hold layers, chains or molecules. In a limit that is rich in one of the host's elements, the monolayer sets the other's, and no further compound is considered. A method in which the monolayer is unstable against its elements has no such limits. Heights count from the bent sheet, and nearest atoms are in Å from the defect's middle, with z along the normal. Moments are Hirshfeld's. A small v is a vacancy.", "notes": ["The functionals differ over magnetic metals, and HSE06 suits them least, so formation energies from metallic Cr are less sure, though the levels don't rest on that. In HSE06, r²SCAN+rVV10 and rev-vdW-DF2 that metal has 3.2, 2.4 and 0.7 μB, and a cohesion of 2.8, 3.7 and 4.3 eV an atom.", "In the screened hybrid the charge -2 is stable over less than 0.15 eV, which is within the method's error."], "host_values": {"lattice_constants_Å": {"HSE06": [3.604], "r²SCAN+rVV10": [3.604], "rev-vdW-DF2": [3.609]}, "bonds_in_HSE06_Å": {"Zr–N": [2.13, 2.15], "Zr–Cl": [2.75]}, "band_gap_eV": {"HSE06": 2.89, "screened hybrid": 3.88, "r²SCAN+rVV10": 2.19, "rev-vdW-DF2": 1.91, "r²SCAN+rVV10 with spin–orbit coupling": 2.19, "G₀W₀ from r²SCAN, on HSE06's structure": 3.54}, "valence_band_from_the_vacuum_eV": {"HSE06": -7.43, "screened hybrid": -7.97, "r²SCAN+rVV10": -6.95, "rev-vdW-DF2": -6.88, "r²SCAN+rVV10 with spin–orbit coupling": -6.95}, "static_screening_length_in_r²SCAN+rVV10_Å": 63.2, "carriers_trapped_by_the_perfect_sheet": {"about": "In the same cells and methods, the sheet with no defect was searched for a pair of holes or of electrons that traps itself, from joined atoms and broken bonds, and in HSE06 for a single carrier, from a few distortions. A positive depth means that they are lower trapped than in the band, and a negative one that the state is metastable. No barrier to trapping was calculated, and none of this was checked against a measurement.", "states": [{"carriers": "two holes", "structure_in_HSE06": "Of the host's atoms, these have drawn together: N–N from 2.69 to 1.55 Å.", "transition": "(+2/0)", "above_the_valence_band_eV": {"HSE06": -0.13, "screened hybrid": 0.3, "r²SCAN+rVV10": -0.67}}]}, "formation_energy_eV_per_formula_unit": {"HSE06": -5.98, "r²SCAN+rVV10": -6.49, "rev-vdW-DF2": -5.94}}, "formation_energy_when_neutral_eV": {"from bcc Cr and hcp Zr": {"HSE06": 4.93, "r²SCAN+rVV10": 4.7, "rev-vdW-DF2": 4.69}}, "charge_with_the_Fermi_level_at_mid_gap": {"HSE06": "0", "screened hybrid": "0", "r²SCAN+rVV10": "0", "rev-vdW-DF2": "0"}, "charges_stable_within_the_gap": {"HSE06": [2, 1, 0, -1], "screened hybrid": [2, 1, 0, -1, -2]}, "charge_transition_levels": [{"transition": "(+2/+1)", "from_the_vacuum_eV": {"HSE06": -7.2, "screened hybrid": -7.24, "r²SCAN+rVV10": -6.83, "rev-vdW-DF2": -6.65, "r²SCAN+rVV10 with spin–orbit coupling": -6.83}, "above_the_valence_band_eV": {"HSE06": 0.23, "screened hybrid": 0.73, "r²SCAN+rVV10": 0.11, "rev-vdW-DF2": 0.23, "r²SCAN+rVV10 with spin–orbit coupling": 0.11}, "below_the_conduction_band_eV": {"HSE06": 2.66, "screened hybrid": 3.15, "r²SCAN+rVV10": 2.08, "rev-vdW-DF2": 1.68, "r²SCAN+rVV10 with spin–orbit coupling": 2.08}}, {"transition": "(+1/0)", "from_the_vacuum_eV": {"HSE06": -6.8, "screened hybrid": -6.88, "r²SCAN+rVV10": -6.45, "rev-vdW-DF2": -6.18, "r²SCAN+rVV10 with spin–orbit coupling": -6.44}, "above_the_valence_band_eV": {"HSE06": 0.63, "screened hybrid": 1.09, "r²SCAN+rVV10": 0.5, "rev-vdW-DF2": 0.7, "r²SCAN+rVV10 with spin–orbit coupling": 0.5}, "below_the_conduction_band_eV": {"HSE06": 2.26, "screened hybrid": 2.79, "r²SCAN+rVV10": 1.69, "rev-vdW-DF2": 1.21, "r²SCAN+rVV10 with spin–orbit coupling": 1.69}}, {"transition": "(0/-1)", "from_the_vacuum_eV": {"HSE06": -5.48, "screened hybrid": -5.57, "r²SCAN+rVV10": -5.18, "rev-vdW-DF2": -5.05, "r²SCAN+rVV10 with spin–orbit coupling": -5.18}, "above_the_valence_band_eV": {"HSE06": 1.95, "screened hybrid": 2.4, "r²SCAN+rVV10": 1.76, "rev-vdW-DF2": 1.83, "r²SCAN+rVV10 with spin–orbit coupling": 1.76}, "below_the_conduction_band_eV": {"HSE06": 0.94, "screened hybrid": 1.48, "r²SCAN+rVV10": 0.43, "rev-vdW-DF2": 0.08, "r²SCAN+rVV10 with spin–orbit coupling": 0.43}}, {"transition": "(-1/-2)", "from_the_vacuum_eV": {"HSE06": -4.23, "screened hybrid": -4.21, "r²SCAN+rVV10": -4.18, "rev-vdW-DF2": -4.38, "r²SCAN+rVV10 with spin–orbit coupling": -4.18}, "above_the_valence_band_eV": {"HSE06": 3.2, "screened hybrid": 3.76, "r²SCAN+rVV10": 2.77, "rev-vdW-DF2": 2.5, "r²SCAN+rVV10 with spin–orbit coupling": 2.77}, "below_the_conduction_band_eV": {"HSE06": -0.31, "screened hybrid": 0.12, "r²SCAN+rVV10": -0.57, "rev-vdW-DF2": -0.59, "r²SCAN+rVV10 with spin–orbit coupling": -0.57}}], "agreement_of_the_methods": "HSE06, r²SCAN+rVV10 and rev-vdW-DF2 agree on the sign of the formation energy from the elements, and span 0.24 eV, or 5% of the largest. HSE06, screened hybrid, r²SCAN+rVV10 and rev-vdW-DF2 agree on its charge at mid-gap. From the vacuum, the 4 functionals' (+2/+1) levels span 0.59 eV, or 20% of HSE06's gap. From the vacuum, the 4 functionals' (+1/0) levels span 0.70 eV, or 24% of HSE06's gap. From the vacuum, the 4 functionals' (0/-1) levels span 0.52 eV, or 18% of HSE06's gap. From the vacuum, the 4 functionals' (-1/-2) levels span 0.20 eV, or 7% of HSE06's gap.", "states": [{"charge": 2, "method": "HSE06", "net_spin_μB": 0, "structure": "One Cr lies 0.70 Å inwards from a site of Zr, with 4 N at 1.72 (×3) and 1.74 Å and 9 Zr at 2.96 (×3) and 3.64 (×6) Å. From it, that site's other neighbours are 3 Cl at 3.47 Å.", "Bader_charges_e": ["Cr +1.86"], "one_electron_levels_in_the_gap_eV": {"HSE06": ["2.38 (×2): empty, 49% on Cr, 32% on N, 15% on Zr", "2.74 (×2): empty, 48% on Zr, 33% on N, 11% on Cr, 8% on Cl"], "r²SCAN+rVV10 with spin–orbit coupling": ["1.43 (×4): empty", "1.98 (×4): empty"]}, "charge_correction_eV": 3.35, "nearest_atoms": ["Cr 0.00 0.00 0.55", "N 1.47 0.85 0.80", "N 0.00 -1.70 0.80", "N -1.47 0.85 0.80", "N 0.00 0.00 -1.19", "Cl 0.00 2.32 3.13", "Cl -2.01 -1.16 3.13", "Cl 2.01 -1.16 3.13", "Zr 1.85 1.07 -1.51", "Zr 0.00 -2.14 -1.51", "Zr -1.85 1.07 -1.51", "Zr 1.84 -3.05 1.31", "Zr -3.56 -0.07 1.31", "Zr -1.72 3.12 1.31", "Zr 3.56 -0.07 1.31", "Zr 1.72 3.12 1.31", "Zr -1.84 -3.05 1.31", "N -1.79 3.03 -0.85", "N 1.73 -3.06 -0.85", "N 3.52 0.03 -0.85", "N 1.79 3.03 -0.85", "N -3.52 0.03 -0.85", "N -1.73 -3.06 -0.85", "N 3.62 -2.09 0.79", "N 0.00 4.18 0.79", "N -3.62 -2.09 0.79"]}, {"charge": 1, "method": "HSE06", "net_spin_μB": 1, "structure": "One Cr lies 0.55 Å inwards from a site of Zr, with 4 N at 1.72, 1.80 and 1.83 (×2) Å and 9 Zr at 2.99, 3.03 (×2), 3.58 (×4) and 3.61 (×2) Å. From it, that site's other neighbours are 3 Cl at 3.32 Å.", "largest_moments_μB": ["Cr 1.02", "N -0.09"], "Bader_charges_e": ["Cr +1.85"], "one_electron_levels_in_the_gap_eV": {"HSE06": ["2.21: up, empty, 55% on Cr, 29% on N, 12% on Zr", "2.62: up, empty, 41% on Zr, 32% on N, 20% on Cr, 6% on Cl", "2.67: up, empty, 43% on Zr, 33% on N, 17% on Cr, 7% on Cl"], "r²SCAN+rVV10 with spin–orbit coupling": ["0.49: filled", "1.20: empty", "1.84: empty", "1.90 (×2): empty", "2.03: empty", "2.07: empty"]}, "charge_correction_eV": 0.83, "nearest_atoms": ["Cr 0.00 0.00 0.71", "N 1.49 0.86 0.83", "N -0.03 -0.02 -1.09", "N -0.03 -1.83 0.76", "N -1.60 0.90 0.75", "Cl -2.00 -1.15 3.11", "Cl -0.04 2.27 3.13", "Cl 1.94 -1.16 3.13", "Zr 1.78 1.03 -1.46", "Zr -0.04 -2.14 -1.44", "Zr -1.87 1.04 -1.44", "Zr -3.56 -0.06 1.28", "Zr -1.84 -3.05 1.28", "Zr -1.77 3.07 1.29", "Zr 1.77 -3.06 1.29", "Zr 3.52 -0.08 1.32", "Zr 1.69 3.10 1.32", "N 3.49 0.01 -0.84", "N 1.75 3.02 -0.84", "N 1.74 -3.11 -0.87", "N -1.83 3.07 -0.87", "N -1.80 -3.11 -0.88", "N -3.59 0.00 -0.88", "N 3.58 -2.10 0.81", "N -0.04 4.16 0.81", "N -3.64 -2.10 0.79"]}, {"charge": 0, "method": "HSE06", "net_spin_μB": 2, "structure": "One Cr lies 0.37 Å inwards from a site of Zr, with 4 N at 1.89 Å and 9 Zr at 3.10 (×3) and 3.55 (×6) Å. From it, that site's other neighbours are 3 Cl at 3.12 Å.", "largest_moments_μB": ["Cr 1.97"], "Bader_charges_e": ["Cr +1.80"], "one_electron_levels_in_the_gap_eV": {"HSE06": ["2.61 (×2): up, empty, 36% on Zr, 31% on N, 27% on Cr, 6% on Cl"], "r²SCAN+rVV10 with spin–orbit coupling": ["0.45 (×2): filled", "1.80: empty", "1.84: empty"]}, "nearest_atoms": ["Cr 0.00 0.00 0.89", "N 1.63 0.94 0.77", "N 0.00 -1.88 0.78", "N -1.63 0.94 0.78", "N 0.00 0.00 -1.01", "Cl -1.91 -1.10 3.09", "Cl 0.00 2.20 3.10", "Cl 1.91 -1.10 3.10", "Zr 1.80 1.04 -1.40", "Zr 0.00 -2.08 -1.40", "Zr -1.81 1.04 -1.40", "Zr 3.53 -0.03 1.28", "Zr -1.74 3.07 1.28", "Zr 1.79 -3.05 1.28", "Zr 1.74 3.07 1.28", "Zr -1.79 -3.05 1.28", "Zr -3.53 -0.03 1.28", "N 1.78 -3.10 -0.88", "N 3.57 0.01 -0.88", "N 1.79 3.09 -0.88", "N -1.78 -3.10 -0.88", "N -3.57 0.01 -0.88", "N -1.79 3.09 -0.88", "N 0.00 4.16 0.81", "N -3.60 -2.08 0.81", "N 3.60 -2.08 0.81"]}, {"charge": -1, "method": "HSE06", "net_spin_μB": 3, "structure": "One Cr lies 0.25 Å inwards and 0.05 Å sideways from a site of Zr, with 4 N at 1.95, 2.03, 2.05 and 2.07 Å, 1 Cl at 2.83 Å and 9 Zr at 3.14 (×3), 3.51 (×2), 3.57 (×2) and 3.59 (×2) Å. From it, that site's other neighbours are 2 Cl at 3.02 and 3.10 Å.", "largest_moments_μB": ["Cr 2.76"], "Bader_charges_e": ["Cr +1.68"], "one_electron_levels_in_the_gap_eV": {"HSE06": ["0.02: up, filled, 63% on N, 17% on Cl, 11% on Cr, 8% on Zr", "0.05: up, filled, 56% on N, 19% on Cr, 17% on Cl, 9% on Zr", "0.66: up, filled, 41% on N, 40% on Cr, 12% on Zr, 7% on Cl"], "r²SCAN+rVV10 with spin–orbit coupling": ["0.52: filled", "0.58: filled", "1.18: filled", "2.03: empty"]}, "charge_correction_eV": 0.89, "nearest_atoms": ["Cr 0.00 0.00 1.03", "N 0.01 0.00 -0.92", "N 1.76 0.98 0.82", "N 0.09 -2.03 0.80", "N -1.75 1.08 0.79", "Cl -1.74 -1.01 3.03", "Cl 0.03 2.20 3.10", "Cl 1.99 -1.12 3.13", "Zr -1.77 1.07 -1.34", "Zr 0.06 -2.08 -1.33", "Zr 1.83 1.04 -1.31", "Zr -1.71 -3.06 1.28", "Zr -3.51 0.02 1.28", "Zr 1.80 3.07 1.30", "Zr 3.58 -0.01 1.30", "Zr 1.85 -3.07 1.29", "Zr -1.73 3.11 1.29", "N -1.74 -3.10 -0.88", "N -3.56 0.01 -0.89", "N 1.84 3.11 -0.86", "N -1.75 3.16 -0.89", "N 3.64 0.01 -0.86", "N 1.88 -3.11 -0.88", "N -3.55 -2.07 0.82", "N 0.05 4.19 0.83", "N 3.68 -2.08 0.83"]}, {"charge": -2, "method": "HSE06", "net_spin_μB": 4, "structure": "One Cr lies 0.22 Å inwards from a site of Zr, with 4 N at 2.00, 2.15 (×2) and 2.18 Å and 9 Zr at 3.14 (×3), 3.54 (×2) and 3.58 (×4) Å. From it, that site's other neighbours are 3 Cl at 2.99 and 3.04 (×2) Å.", "largest_moments_μB": ["Cr 3.44"], "Bader_charges_e": ["Cr +1.42"], "one_electron_levels_in_the_gap_eV": {"HSE06": ["0.61 (×2): up, filled, 62% on Cr, 24% on N, 8% on Cl, 6% on Zr", "1.58 (×2): up, filled, 58% on Cr, 24% on N, 12% on Zr, 6% on Cl"], "r²SCAN+rVV10 with spin–orbit coupling": ["0.94 (×2): filled", "1.74: filled", "1.78: filled"]}, "charge_correction_eV": 3.54, "nearest_atoms": ["Cr 0.00 0.00 1.07", "N 0.02 0.01 -0.93", "N -1.84 1.09 0.82", "N 0.02 -2.14 0.82", "N 1.88 1.08 0.83", "Cl -1.88 -1.08 3.12", "Cl 0.02 2.23 3.13", "Cl 1.94 -1.10 3.13", "Zr 0.02 -2.07 -1.29", "Zr -1.78 1.05 -1.29", "Zr 1.82 1.05 -1.28", "Zr -3.53 0.01 1.30", "Zr -1.76 -3.07 1.30", "Zr 3.58 0.01 1.30", "Zr 1.80 3.09 1.30", "Zr -1.75 3.10 1.30", "Zr 1.81 -3.07 1.30", "N -1.81 -3.11 -0.88", "N -3.60 -0.01 -0.88", "N -1.77 3.16 -0.88", "N 1.85 -3.11 -0.88", "N 1.81 3.15 -0.87", "N 3.64 -0.01 -0.87", "N -3.61 -2.08 0.84", "N 0.02 4.21 0.84", "N 3.66 -2.09 0.84"]}], "lowest_neutral_shapes_of_the_search": [{"method": "r²SCAN+rVV10, roughly, in the small cell", "above_the_lowest_eV": 0.0, "net_spin_μB": 2, "structure": "One Cr lies 0.36 Å inwards from a site of Zr, with 4 N at 1.90 (×3) and 1.92 Å and 9 Zr at 3.11 (×3) and 3.56 (×6) Å. From it, that site's other neighbours are 3 Cl at 3.09 Å."}, {"method": "r²SCAN+rVV10, roughly, in the small cell", "above_the_lowest_eV": 1.46, "net_spin_μB": 0, "structure": "One Cr lies 0.51 Å inwards and 0.08 Å sideways from a site of Zr, with 4 N at 1.77, 1.83, 1.88 and 1.96 Å and 9 Zr at 3.00 (×2), 3.06, 3.54 (×2), 3.58 (×2) and 3.62 (×2) Å. From it, that site's other neighbours are 3 Cl at 3.21 and 3.30 (×2) Å."}, {"method": "r²SCAN+rVV10, roughly, in the small cell", "above_the_lowest_eV": 1.57, "net_spin_μB": 4, "structure": "One Cr lies 0.25 Å inwards and 0.05 Å sideways from a site of Zr, with 4 N at 1.96, 2.02 and 2.04 (×2) Å, 1 Cl at 2.83 Å and 9 Zr at 3.16 (×3), 3.52 (×2), 3.56 (×2) and 3.60 (×2) Å. From it, that site's other neighbours are 2 Cl at 2.98 and 3.10 Å."}], "run_times": ["r²SCAN+rVV10 single point in our DFT code (72 atoms): 18 s on 4 vCPUs (AMD EPYC).", "r²SCAN+rVV10 rough relaxations of the search, up to eight in turn, in our DFT code, 19 runs (72 atoms): 129 to 1,581 s each on 4 vCPUs (AMD EPYC 9755).", "relaxations with a learned potential, and not DFT (72 atoms): 8 s on one shared H100.", "r²SCAN+rVV10 single point in our DFT code, 7 runs (162 atoms): 46 to 309 s each on 16 vCPUs (AMD EPYC, AMD EPYC 9755).", "r²SCAN+rVV10 relaxation in our DFT code, 6 runs (162 atoms): 175 to 540 s each on 16 vCPUs (AMD EPYC 9755).", "HSE06 single point in our DFT code (162 atoms): 19 s on one H200.", "HSE06 relaxation in our DFT code, 16 runs (162 atoms): 16 to 40 s each on one H100.", "HSE06 search for a lower electronic state in our DFT code, 5 runs (162 atoms): 61 to 87 s each on one H100.", "r²SCAN+rVV10 search for a lower electronic state in our DFT code, 5 runs (162 atoms): 646 to 911 s each on 16 vCPUs (AMD EPYC 9755).", "screened hybrid single point in our DFT code (162 atoms): 34 s on one H200.", "screened hybrid single point with a search for a lower electronic state in our DFT code, 5 runs (162 atoms): 54 to 183 s each on one H100.", "rev-vdW-DF2 single point in our DFT code (162 atoms): 36 s on 16 vCPUs (AMD EPYC).", "rev-vdW-DF2 relaxation with a search for a lower electronic state in our DFT code, 5 runs (162 atoms): 218 to 736 s each on 16 vCPUs (AMD EPYC 9755, Intel Xeon Platinum 8488C).", "r²SCAN+rVV10 spin–orbit single point in our DFT code (162 atoms): 17 s on one H200.", "r²SCAN+rVV10 spin–orbit single point with a search for a lower electronic state in our DFT code, 5 runs (162 atoms): 26 to 79 s each on one H100."]}